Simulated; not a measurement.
{"formula": "PbB4O7", "space_group": "Pmn2_1", "property": "lattice thermal conductivity", "of": {"temperature_K": 300}, "method": {"name": "the phonons' Boltzmann equation with three-phonon, four-phonon and isotope scattering, and wave-like tunnelling between branches, on forces from r²SCAN", "program": "The DFT code, phono3py 4.13 and FourPhonon 1.3, with our own scripts for the force constants", "known_error": "In our test of r²SCAN near 300 K on 44 crystals that are bonded in three dimensions, it lay typically 13% above single crystals' measured values and 50% above polycrystals', and one in ten was off by a factor of 2."}, "notes": ["The conductivity is a mean over directions, for the perfect lattice as it is at 0 K, whether or not that survives to this temperature.", "The force constants were fitted to the forces in 70 randomly displaced supercells, with Born charges found by perturbation theory with r²SCAN.", "The strongest bonds set the cubic forces' share, which says little of a loosely held atom.", "The carriers' medians are weighted by the heat that each mode carries, and that of the free path needn't be the product of the other two. These medians follow whichever modes still carry the heat, so more scattering can raise them.", "Branches are counted from the lowest at each wavevector.", "The phonons' mesh has 243 wavevectors, and a listed mode's share of the heat is that of all its equivalent wavevectors together. The modes nearest Γ also stand for the longer waves that the mesh misses, so their shares, and those of the lowest frequencies, depend on the mesh.", "Tunnelling between branches is in the conductivity, and is left out of the shares of the heat and of the medians.", "Wavevectors q are in the reciprocal axes of the conventional cell.", "The vibrations are calculated without spin–orbit coupling, which can shift them with such heavy atoms.", "The remaining notes are on the crystal's structure and ground state.", "The gap in r²SCAN is typically 20 to 30% too narrow, by our tests.", "With spin–orbit coupling a gap in r²SCAN is usually too narrow, so it needn't be nearer the real one than the gap without."], "values": {"conductivity_W_per_m_K": 9.2, "conductivity_by_axis_W_per_m_K": {"a": 6.9, "b": 10, "c": 10}, "isotopically_pure_conductivity_W_per_m_K": 9.4, "conductivity_in_100_nm_grains_W_per_m_K": 6.7, "conductivity_by_axis_within_one_100_nm_grain_W_per_m_K": {"a": 4.9, "b": 7.9, "c": 7.2}, "frequency_below_which_heat_is_carried_in_100_nm_grains_cm-1": {"50%": 216, "90%": 500}, "percent_of_heat_by_the_lowest_three_branches_in_100_nm_grains": 17, "lattice_thermal_diffusivity_mm2_per_s": 3.6, "isochoric_heat_capacity_MJ_per_m3_K": 2.52, "heat_carriers": {"median_free_path_nm": 12, "median_speed_km_per_s": 3.0, "median_lifetime_ps": 3.5, "percent_of_heat_capacity_that_carries_half_the_heat": 5.9}, "frequency_below_which_heat_is_carried_cm-1": {"50%": 167, "90%": 446}, "percent_of_heat_by_frequency_cm-1": {"0 to 100": 45, "100 to 200": 15, "200 to 300": 14, "300 to 400": 12, "400 to 500": 6, "500 to 600": 3, "over 600": 4}, "percent_of_heat_by_branch": {"1": 8, "2": 15, "3": 4, "4": 6, "5": 10, "6": 1, "7 to 72": 55}, "modes_that_carry_the_most_heat": [{"branch": 2, "at": "q = (0, 0, 1/9)", "equivalent_wavevectors": 2, "frequency_cm-1": 39, "speed_km_per_s": 3.9, "lifetime_ps": 110, "percent_of_heat": 5.4}, {"branch": 5, "at": "q = (1/3, 0, 0)", "equivalent_wavevectors": 2, "frequency_cm-1": 69, "speed_km_per_s": 4.7, "lifetime_ps": 48, "percent_of_heat": 4.6}, {"branch": 4, "at": "q = (0, 0, 1/9)", "equivalent_wavevectors": 2, "frequency_cm-1": 61, "speed_km_per_s": 5.1, "lifetime_ps": 47, "percent_of_heat": 4.0}, {"branch": 2, "at": "q = (0, 1/9, 1/9)", "equivalent_wavevectors": 4, "frequency_cm-1": 50, "speed_km_per_s": 3.0, "lifetime_ps": 58, "percent_of_heat": 3.0}, {"branch": 2, "at": "q = (0, 1/9, 0)", "equivalent_wavevectors": 2, "frequency_cm-1": 37, "speed_km_per_s": 3.9, "lifetime_ps": 46, "percent_of_heat": 2.1}, {"branch": 1, "at": "q = (0, 1/9, 0)", "equivalent_wavevectors": 2, "frequency_cm-1": 34, "speed_km_per_s": 3.5, "lifetime_ps": 55, "percent_of_heat": 2.0}, {"branch": 5, "at": "q = (1/3, 0, 1/9)", "equivalent_wavevectors": 4, "frequency_cm-1": 81, "speed_km_per_s": 3.1, "lifetime_ps": 27, "percent_of_heat": 1.7}, {"branch": 1, "at": "q = (1/3, 1/9, 0)", "equivalent_wavevectors": 4, "frequency_cm-1": 47, "speed_km_per_s": 2.1, "lifetime_ps": 58, "percent_of_heat": 1.7}], "heat_capacity_weighted_anharmonic_linewidth_percent_of_frequency": 0.91, "cubic_forces_at_classical_thermal_displacements_percent_of_harmonic": 10, "four_phonon_percent_of_heat_carrying_phonons_scattering": 10, "tunnelling_percent_of_conductivity": 5}, "structure": {"cell": {"a": 10.858, "b": 4.46, "c": 4.249}, "sites": [["Pb", "2a", 0, 0.1962, 0], ["B", "4b", 0.1221, 0.6741, 0.4926], ["B", "4b", 0.2485, 0.8233, 0.9653], ["O", "2a", 0, 0.7641, 0.3852], ["O", "4b", 0.1367, 0.7304, 0.8245], ["O", "4b", 0.1446, 0.3609, 0.419], ["O", "4b", 0.2194, 0.872, 0.3197]], "relaxed_in": "r²SCAN", "starting_structure": "a measured one from the Crystallography Open Database"}, "ground_state": {"method": "r²SCAN", "program": "dft", "energy_above_hull_meV_per_atom": 0, "magnetic_order": "none"}, "notes_on_the_results": {"notes": ["The conductivity would be 15% higher without four-phonon scattering, and 2% lower in the relaxation-time approximation.", "Our own correction for the longest sound waves, which phono3py's mesh samples poorly, gives 12% of the conductivity.", "The grains' walls are taken to scatter every phonon. The conductivity in grains includes 0.47 W/(m K) of tunnelling, which was calculated again with the walls' scattering added to the modes' widths. The values by axis within one grain include tunnelling.", "Tunnelling isn't calculated again for the mean values without four-phonon scattering and with one isotope of each element, but is held at 0.47 W/(m K).", "By the fitted force constants, the lowest optical mode at Γ is 49 cm⁻¹, moving the atoms mostly along b, with 99% of its kinetic energy on Pb; and the lowest mode of the waves that double the cell, at q = (1/2, 0, 0), is 44 cm⁻¹, moving the atoms mostly along b, with 96% of its kinetic energy on Pb. A mode can be low because its atoms are heavy, so these shares needn't show which atom is held most loosely.", "A separate calculation of its harmonic spectrum, by frozen waves, found no imaginary mode at its own wavevectors."]}, "run_times": {"this_property": ["Drawing of randomly displaced supercells: 3 s on 4 vCPUs (AMD EPYC).", "r²SCAN single point, 64 runs: from 6 s (72 atoms, 2×2×2 k-mesh) to 21 s (120 atoms, 2×2×2 k-mesh) on 16 vCPUs, summing to 12 min.", "r²SCAN single point, 10 runs: from 12 s (72 atoms, 4 k-points) to 20 s (96 atoms, 2 k-points) on 4 vCPUs (AMD EPYC), summing to 2.7 min.", "r²SCAN DFPT permittivity and Born charges with their ground state (24 atoms, 60 k-points, further k-points of its own for the field's response): 13 s on 16 vCPUs (AMD EPYC).", "phono3py and FourPhonon, phonon Boltzmann transport with three-phonon scattering and randomly sampled four-phonon processes, after a fit of force constants to given forces (24 atoms, 243 three-phonon q-points): 6.8 min on 16 vCPUs (Intel Xeon).", "Together these used 5.3 vCPU-hours."]}}